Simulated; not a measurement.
{"formula": "HgZnTe2", "space_group": "P-4m2", "property": "point defect", "of": {"defect": "Li on Hg's site"}, "method": {"name": "r²SCAN+rVV10 supercell at one k-point, searched from several starting structures in PBEsol, corrected for its size, and set against HSE06's band edges", "program": "VASP 6.6.1, with our DFT code for the band edges and the permittivity, and pydefect 0.10.1 for the correction", "known_error": "Twenty-four acceptors' levels were 0.26 eV from measured ones on average, and mostly too deep; formation energies were 0.5 eV off for Schottky and Frenkel pairs, nearly all in halides, and a like calculation of neutral oxygen vacancies was 0.8 eV off."}, "notes": ["Only the nearest neighbours are listed, so longer bonds may be left out.", "The remaining notes are on the crystal's structure and ground state.", "The ground state's two gaps alone don't show whether spin–orbit coupling has inverted the bands.", "Without spin–orbit coupling, a narrow gap in r²SCAN+rVV10 of a compound of Sb, Te, Hg or Tl can be too wide as well as too narrow.", "With spin–orbit coupling a gap in r²SCAN+rVV10 is usually too narrow, unless the bands are inverted, so it needn't be nearer the real one than the gap without."], "values": {"host_band_gap_eV": 0.97, "stable_charges": [0, -1], "transition_levels": [{"charges": "0/-1", "above_valence_band_eV": 0.02, "below_conduction_band_eV": 0.95, "kind": "shallow acceptor"}], "formation_energy_with_fermi_level_at_valence_band_top_eV": {"+1": 1.14, "0": 0.52, "-1": 0.54}, "formation_energy_with_fermi_level_in_mid_gap_eV": 0.06, "growth_for_these_energies": {"favours_the_defect": "most", "chemical_potentials_from_elements_at_0_K_eV": {"Li": -1.77, "Hg": -0.32}, "in_equilibrium_with": ["the phases into which the crystal would decompose, in its place", "elemental Te", "solid HgTe from the Materials Project", "solid Li₂Te from the Materials Project"]}}, "structure": {"cell": {"a": 4.439, "c": 6.341}, "sites": [["Hg", "1a", 0, 0, 0], ["Zn", "1c", 0.5, 0.5, 0.5], ["Te", "2g", 0, 0.5, 0.2717]], "relaxed_in": "r²SCAN+rVV10", "starting_structure": "a calculated one from the Materials Project"}, "ground_state": {"method": "r²SCAN+rVV10", "program": "our DFT code", "energy_above_hull_meV_per_atom": 11, "magnetic_order": "none"}, "notes_on_the_results": {"notes": ["Charges from +1 to −1 were calculated, in a supercell of 48 atoms whose images lie 11.8 Å apart. There, at one mean-value k-point, away from Γ, VASP relaxed nine defect structures with PBEsol, and then, with r²SCAN+rVV10, the best at each charge that the defect held. A relaxation stops, often at its first step in the second functional, once it is predicted to gain under 4 meV more in the first or 8 meV in the second, and that gain is counted. One that runs out of steps may have up to 50 meV left. The size correction (after Kumagai and Oba) uses a static permittivity of 14.2 to 17.1 by axis. Across a direct gap of only 0.54 eV that permittivity may be too large, and so the correction too small.", "Aligned by the mean electrostatic potential, HSE06's valence-band top lies 0.22 eV below r²SCAN+rVV10's, and its conduction-band bottom 0.24 eV above r²SCAN+rVV10's, whose gap is 0.51 eV with the supercell's settings. These values leave out spin–orbit coupling, which narrows the ground state's gap by 0.25 eV. Unless it is said below, a deep level stays put while those edges move, so its depth changes by that edge's shift.", "The level (0/−1) is shallow: no deeper state of its hole was found by a search that began in PBEsol, and a hydrogen-like model with a calculated band mass of 0.4 free-electron masses binds it by roughly 0.021 eV. No positive state was found to be stable in the gap (though the crossing (+1/−1) lies only 0.30 eV inside the valence band).", "At a charge of −1, it has 4 Te at 2.70 Å, where Hg had 4 Te at 2.81 Å.", "At a charge of +1 it or the atoms near it can rearrange, but the best such structure that was found misses being stable by 0.61 eV where it comes nearest: it has 4 Te at 2.58 to 2.75 Å, where Hg had 4 Te at 2.81 Å, and lies 0.5 Å off the site, and 2 Te atoms have moved 0.8 Å off their sites, and two Te have formed a bond of 2.88 Å.", "These energies put the crystal 11 meV per atom above its competing phases of other formulas, which is within the functional's error, so it is taken as level with them, which narrows the chemical potentials' range or fixes them.", "With the Fermi level less than 0.42 eV below the conduction-band bottom its energy is below zero, so it would form until it had pushed the Fermi level back.", "The remaining notes are on the crystal's structure and ground state.", "Another structure of this formula, one built by analogy in space group I-42d, lies 8 meV per atom below the crystal."]}, "run_times": {"this_property": ["Our DFT code, r²SCAN single point, 2 runs (4 atoms): 7 s (72 k-points) and 8 s (294 k-points) on 4 vCPUs (AMD EPYC).", "Our DFT code, r²SCAN single point with band energies, 2 runs (4 atoms, 245 k-points): 7 s (bands at 3 k-points) and 15 s (bands at 100 k-points) on 4 vCPUs (AMD EPYC).", "Our DFT code, HSE06 single point (4 atoms, 108 k-points): 26 s on 16 vCPUs (Intel Xeon).", "Our DFT code, r²SCAN single point with band energies (4 atoms, 245 k-points, bands at 4 k-points): 8 s on 4 vCPUs (Intel Xeon).", "Our DFT code, r²SCAN DFPT Γ-point phonons, permittivity and Born charges with their ground state (4 atoms, 294 k-points, further k-points of its own for the field's response): 88 s on 16 vCPUs (Intel Xeon).", "pydefect, finite-size charge corrections, 8 runs: 3 to 4 s each on 4 vCPUs (Intel Xeon), summing to 27 s.", "Its runs, timed or not, include those on the perfect crystal, and any on an element, but not those behind its hull of competing phases."]}}